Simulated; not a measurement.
{"formula": "MnAu2", "space_group": "Cmcm", "property": "relaxed structure and formation energy", "method": {"name": "r²SCAN", "program": "our DFT code", "known_error": "On magnetic metals in our tests, it missed measured formation enthalpies by 0.08 eV per atom and volumes by 2% on average. Its competing phases and elements may have used any of our builds. Put on one zero, their energies agreed within 0.13 meV per atom in nine of ten, but about one magnetic run in fifty ended in another state."}, "notes": ["A learned potential took the relaxation's first steps, and DFT finished it. No distortion of lower symmetry was looked for, except any that an order of spins or orbitals brings, so the crystal may be unstable against one.", "The values with spin–orbit coupling rest on a further run, with no atom moved and the spins started along c. All the others leave it out. In our tests on six compounds, our DFT code and VASP differed by 0.01 eV per atom on average in the coupling's effect on the formation energy.", "The hull is built from a list of measured and predicted phases of these elements, in the same method. Most of those were relaxed by a learned potential and then loosely by DFT, which in a few left the potential's cell as it was.", "In our tests the cohesive energies of 22 transition metals missed by 0.4 eV per atom on average, and a compound carries its elements' errors in proportion.", "The states at the Fermi level are averaged over about 0.1 eV.", "A label such as Au1 counts that element's sites, in the structure's order.", "The formation energy is relative to antiferromagnetic δ-Mn (lower in r²SCAN than its usual form) and fcc Au.", "r²SCAN can give a metal moments that are too large, or that the real one lacks, and can choose the wrong order.", "r²SCAN's large moments on Mn made several metals' volumes over 5% too large in our tests."], "caution": "Some of these results are doubtful; see the notes after them.", "structure": {"cell": {"a": 3.779, "b": 12.624, "c": 4.233}, "sites": [["Mn", "4c", 0, 0.0893, 0.25], ["Au", "4c", 0, 0.4253, 0.25], ["Au", "4c", 0, 0.752, 0.25]], "relaxed_in": "r²SCAN", "before_relaxation": {"source": "a calculated one from the Alexandria database", "space_group": "Cmcm", "cell": {"a": 3.136, "b": 14.103, "c": 4.627}, "sites": [["Mn", "4c", 0, 0.0999, 0.25], ["Au", "4c", 0, 0.4386, 0.25], ["Au", "4c", 0, 0.7646, 0.25]]}}, "values": {"formation_energy_eV_per_atom": -0.269, "energy_above_hull_meV_per_atom": 31, "cohesive_energy_eV_per_atom": 3.63, "band_gap_eV": 0.0, "states_at_fermi_level_per_eV_per_atom": 0.3, "unenhanced_sommerfeld_coefficient_mJ_per_K2_per_mol_of_atoms": 0.7, "density_g_per_cm3": 14.76, "volume_Å3_per_atom": 16.83, "magnetic_order": "antiferromagnetic", "kind_of_order_is_decided_in_this_method": true, "net_moment_μB_per_formula_unit": 0.0, "formation_energy_with_spin_orbit_eV_per_atom": -0.283, "band_gap_with_spin_orbit_eV": 0.0, "states_at_fermi_level_with_spin_orbit_per_eV_per_atom": 0.31, "dimensions_of_bonding": 3, "is_polar": false, "nearest_neighbours_Å": {"Mn–Au": 2.79}, "neighbours": {"Mn": "10 Au at 2.79 to 2.91 Å and 2 Mn at 3.09 Å [cuboctahedron]", "Au1": "6 Mn (2 at 2.80 and 4 at 2.84 Å) and 6 Au (2 at 2.83, 2 at 2.89 and 2 at 3.08 Å) [cuboctahedron]", "Au2": "4 Mn (2 at 2.79 and 2 at 2.91 Å) and 8 Au (4 at 2.84, 2 at 2.89 and 2 at 3.08 Å) [cuboctahedron]"}, "lowest_mixture_of_other_formulas": [{"formula": "Mn3Au5", "space_group": "P4/mmm", "share_of_atoms": 0.533, "formation_energy_eV_per_atom": -0.314, "structure_is_from": "Alexandria"}, {"formula": "Mn2Au5", "space_group": "C2/m", "share_of_atoms": 0.467, "formation_energy_eV_per_atom": -0.256, "structure_is_from": "the Materials Project"}], "energy_above_that_mixture_meV_per_atom": 18}, "measured": ["Measured on Au2Mn (body-centred tetragonal, I4/mmm): density 15.33 g/cm³ (powder, Debye-Scherrer X-ray diffraction).", "Measured on MnAu2 (tetragonal, I4/mmm): saturation moment per atom 1.16 μB (in a saturating field, field-induced ferromagnetic state, extrapolated to infinite field and 0 K, magnetization).", "Measured on MnAu2 (I4/mmm): saturation moment per atom 1.16 μB (in a saturating field, field-induced ferromagnetic state, above 20 kOe)."], "notes_on_the_results": {"notes": ["The crystal's relaxation moved far from the starting structure.", "The crystal lies 31 meV per atom above another structure of this formula, one from the Materials Project in space group I4/mmm. That structure has a formation energy of −0.299 eV per atom and 16.8 Å³ per atom, and is listed with 3 atoms in its primitive cell. On its own mesh of k-points, that structure's gap is zero in r²SCAN. The Materials Project or the COD lists a sample in that space group.", "In its magnetic order, a distortion strains the crystal by up to 1.9% and shifts atoms by up to 0.01 Å, which is averaged out in the structure that is given.", "Its electrons could fill whole bands, but these overlap the next by at least 1.51 eV."]}, "run_times": {"relaxation_and_ground_state": ["The learned potential PET-OMat, first guess at the structure, which DFT may not use (6 atoms): 8 s on 4 vCPUs (Intel Xeon).", "Our DFT code, r²SCAN single point, 11 runs (spin-polarised): from 14 s (6 atoms, 135 k-points) to 38 s (6 atoms, 900 k-points) on 4 vCPUs (Intel Xeon), summing to 4.7 min.", "Our DFT code, r²SCAN single point, 10 runs (12 atoms, spin-polarised): from 8 s (160 k-points, light settings) to 19 s (480 k-points) on 16 vCPUs, summing to 2.1 min.", "Our DFT code, r²SCAN relaxation, 7 runs (spin-polarised): from 9 s (6 atoms, 400 k-points, 4 steps) to 53 s (12 atoms, 480 k-points, 4 steps) on 16 vCPUs, summing to 2.9 min.", "Our DFT code, r²SCAN single point with band energies (12 atoms, 432 k-points, bands at 296 k-points, spin-polarised): 40 s on 16 vCPUs (Intel Xeon).", "Our DFT code, r²SCAN single point with density of states (12 atoms, 108 k-points, 864-point k-mesh for the density of states, spin-polarised): 29 s on 16 vCPUs (Intel Xeon).", "Our DFT code, r²SCAN+SOC single point with density of states (12 atoms, 108 k-points, 864-point k-mesh for the density of states): 73 s on 16 vCPUs (Intel Xeon).", "Together these used 2.3 vCPU-hours."]}}